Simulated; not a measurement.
{"formula": "TiMnB4", "space_group": "P6/mmm", "property": "magnetic ground state among collinear orders", "method": {"name": "r²SCAN", "program": "dft", "known_error": "On metals of V to Ni other than oxides and halides in our tests, it told rightly whether a magnet has a net moment or is an antiferromagnet in 82 of 96, made strong magnets' net moments 14% too large on average, and gave moments to 13 of 22 that have no magnetic order. Its competing phases and elements may have used any of our builds. Put on one zero, their energies agreed within 0.13 meV per atom in nine of ten, but about one magnetic run in fifty ended in another state."}, "notes": ["The moments are spins alone, and a site's is that within a sphere whose radius is about 0.4 of its atom's shortest bond.", "Plain r²SCAN's moments in the antiferromagnetic metals that we tested were about right where the measured ones are large, but 1 to 2 μB too high where those are about 2 μB or less. Plain r²SCAN also gives moments, small or large, to many metals that have no magnetic order."], "caution": "Some of these results are doubtful; see the notes after them.", "structure": {"cell": {"a": 3.015, "c": 6.215}, "sites": [["Ti", "1a", 0, 0, 0], ["Mn", "1b", 0, 0, 0.5], ["B", "4h", "1/3", "2/3", 0.2557]], "relaxed_in": "r²SCAN", "starting_structure": "a calculated one from the Open Quantum Materials Database"}, "values": {"magnetic_order": "antiferromagnetic", "kind_of_order_is_decided_in_this_method": true, "net_moment_μB_per_formula_unit": 0.0, "site_moments_μB": {"Mn": [2.81, -2.81]}, "list_of_orders": [{"order": "the ground state's order (spins opposed in none of the Mn–Mn pairs at 3.02 Å and all at 6.22 Å)", "energy_meV_per_magnetic_atom": -13.8}, {"order": "spins opposed in none of the Mn–Mn pairs at 3.02 Å and half at 6.22 Å", "energy_meV_per_magnetic_atom": -5.9}, {"order": "parallel spins", "energy_meV_per_magnetic_atom": 0}, {"order": "spins opposed in 1/3 of the Mn–Mn pairs at 3.02 Å and all at 6.22 Å", "energy_meV_per_magnetic_atom": 203}]}, "ground_state": {"method": "r²SCAN", "program": "dft", "energy_above_hull_meV_per_atom": 2}, "notes_on_the_results": {"notes": ["By their coarse meshes of k-points, the list's energies can be several meV off.", "Spins are parallel out to 6.03 Å, and opposed in all of the Mn–Mn pairs at 6.21 Å and in all at 6.91 Å. The spins form alternating (001) layers, 6.2 Å apart.", "This is the lowest state found from eight collinear starts. The list's distances and energies, per Mn, are from rougher runs with fewer k-points, on the structure relaxed from parallel spins. With the two compared states relaxed and with the full k-points, this state lies 13.9 meV per Mn below parallel spins. The list leaves out further states, from +379 up."]}}